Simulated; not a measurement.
{"formula": "ZrWSi", "space_group": "Pnma", "property": "Bader charges", "method": {"name": "r²SCAN, with Bader's analysis of the density", "program": "our DFT code", "known_error": "In our tests on over 100 crystals, our DFT code's and VASP's mean charges of an element differed by 0.01 e in the median, and by about 0.3 e at most, in perchlorates, where our DFT code's match a calculation with all the electrons."}, "notes": ["A Bader charge is not an oxidation state: in a salt it's usually smaller, and in an alloy it also counts how the atoms share the space.", "Our own script averages the atoms' charges, and gives any maximum of the density on a bond between two like atoms of a non-metal or metalloid to those atoms.", "Electrons between the atoms, as in an electride, count as an atom's unless the density has a maximum there.", "The values leave out spin–orbit coupling."], "structure": {"cell": {"a": 6.951, "b": 3.544, "c": 8.202}, "sites": [["Zr", "4c", 0.0407, 0.25, 0.167], ["W", "4c", 0.1305, 0.25, 0.5591], ["Si", "4c", 0.2573, 0.25, 0.8598]], "relaxed_in": "r²SCAN", "starting_structure": "a calculated one, made by putting other elements into a structure from the Materials Project or the Crystallography Open Database and relaxing it with the learned potential PET-OMat"}, "values": {"mean_charges_e": {"Zr": 1.45, "W": -0.25, "Si": -1.21}, "mean_basin_volumes_Å3": {"Zr": 13.9, "W": 18.8, "Si": 17.8}}, "ground_state": {"method": "r²SCAN", "program": "our DFT code", "energy_above_hull_meV_per_atom": 0, "magnetic_order": "none"}, "run_times": {"this_property": ["Our DFT code, r²SCAN single point with Bader charges (12 atoms, 432 k-points): 61 s on 4 vCPUs (AMD EPYC)."]}}